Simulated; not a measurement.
{"formula": "K2PbNiF6", "space_group": "Pmmn", "property": "Bader charges", "method": {"name": "r²SCAN+U (U = 2.4 eV on Ni), with Bader's analysis of the density", "program": "our DFT code", "known_error": "In our tests on over 100 crystals, our DFT code's and VASP's mean charges of an element differed by 0.01 e in the median, and by about 0.3 e at most, in perchlorates, where our DFT code's match a calculation with all the electrons."}, "notes": ["A Bader charge is not an oxidation state: in a salt it's usually smaller, and in an alloy it also counts how the atoms share the space.", "Our own script averages the atoms' charges, and gives any maximum of the density on a bond between two like atoms of a non-metal or metalloid to those atoms.", "The values leave out spin–orbit coupling.", "The remaining notes are on the crystal's structure and ground state.", "In our tests on five chlorides and bromides, the gap in r²SCAN with a U was up to 1.5 eV too narrow. We have tested no fluoride, whose gap may be several eV too narrow.", "With spin–orbit coupling a gap in r²SCAN+U is usually too narrow, so it needn't be nearer the real one than the gap without.", "r²SCAN+U can choose the wrong magnetic order, or give one to a crystal that really has none."], "caution": "The crystal's structure or ground state is in some doubt; see the notes after the results.", "structure": {"origin_choice": 2, "cell": {"a": 5.927, "b": 8.647, "c": 6.563}, "sites": [["K", "4e", 0.25, 0.0296, 0.1959], ["Pb", "2a", 0.25, 0.25, 0.7046], ["Ni", "2b", 0.25, 0.75, 0.7921], ["F", "4e", 0.25, 0.5181, 0.7965], ["F", "4f", 0.5034, 0.25, 0.4138], ["F", "4f", 0.5151, 0.25, 0.9829]], "relaxed_in": "r²SCAN+U (U = 2.4 eV on Ni)", "starting_structure": "a calculated one from the Alexandria database"}, "values": {"mean_charges_e": {"K": 0.9, "Pb": 1.59, "Ni": 1.48, "F": -0.81}, "mean_basin_volumes_Å3": {"K": 20.3, "Pb": 22.2, "Ni": 8.7, "F": 15.8}}, "ground_state": {"method": "r²SCAN+U", "program": "our DFT code", "energy_above_hull_meV_per_atom": 62, "magnetic_order": "antiferromagnetic"}, "notes_on_the_results": {"notes": ["The remaining notes are on the crystal's structure and ground state.", "The ground state's band edges weren't searched for again with spin–orbit coupling, so its gap with that may be too wide."]}, "run_times": {"this_property": ["Our DFT code, r²SCAN+U single point with Bader charges (40 atoms, 60 k-points, spin-polarised): 78 s on 16 vCPUs (Intel Xeon)."]}}